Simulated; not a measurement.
{"formula": "NaSbBr2F4", "space_group": "P4_2/m", "property": "Mössbauer parameters", "of": {"nucleus": "121Sb"}, "method": {"name": "r²SCAN", "program": "dft", "known_error": "In our tests its isomer shifts missed 16 measured ones by 0.5 mm/s on average, and its quadrupole couplings missed 83 measured ones of various elements, three of them Sb's, by 10% in the median."}, "notes": ["The parameters are for atoms at rest. Velocities are for the γ ray of 37.13 keV. The coupling is eQVzz, for the ground level's tabulated quadrupole moment Q of −543 mb (Stone, IAEA, INDC(NDS)-0833, 2021).", "The isomer shift is against InSb, from the density at the nucleus by a straight line that is fitted to the measured shifts of 16 sites. In our tests that line put InSb itself at +0.47 mm/s, and not at zero. How well it ranks similar crystals hasn't been tested.", "Spin–orbit coupling is left out, which can move the gradients at and beside Sb. In our tests it moved some heavy elements' by next to nothing, and Bi's in Bi₂Se₃ by over half.", "The remaining notes are on the crystal's structure and ground state.", "The gap of a halide in r²SCAN is typically 25 to 35% too narrow, by our tests."], "values": {"sites": {"Sb": {"isomer_shift_mm_per_s": 7.07, "quadrupole_coupling_mm_per_s": 4.23, "Vzz_1e21_V_per_m2": -9.65, "asymmetry": 0.03, "Vzz_axis": "at right angles to c"}}}, "structure": {"cell": {"a": 5.967, "c": 9.699}, "sites": [["Na", "2e", 0, 0, 0.25], ["Sb", "2c", 0, 0.5, 0], ["Br", "4j", 0.3205, 0.2349, 0], ["F", "8k", 0.1368, 0.6833, 0.1408]], "relaxed_in": "r²SCAN", "starting_structure": "a calculated one, made by putting other elements into a structure from the Materials Project or the Crystallography Open Database and relaxing it with the learned potential PET-OMat"}, "ground_state": {"method": "r²SCAN", "program": "dft", "energy_above_hull_meV_per_atom": 25, "magnetic_order": "none"}, "notes_on_the_results": {"notes": ["By Löwdin's projections, Sb's valence shell holds 1.08 s and 1.74 p electrons, of which the p orbital along the axis of Vzz holds 0.73 electrons, and the two across it 0.50 each on average. These counts move charge from anions to cations, so they compare only between sites with like neighbours, and to about 0.03 electron. In our tests such counts followed large changes of a gradient, but not always those of about 10%. In a few test crystals an s electron was worth about −19 mm/s of shift, and a p electron +1."]}, "run_times": {"this_property": ["r²SCAN single point with electric field gradients (16 atoms, 128 k-points): 18 s on 4 vCPUs (Intel Xeon).", "r²SCAN single point (16 atoms, 128 k-points): 39 s on 4 vCPUs (Intel Xeon).", "Together these used 3.8 vCPU-minutes."]}}